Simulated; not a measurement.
{"material": "Fm-3m Ac(111) on Cmcm HfTe₅(010)", "family": "joints between two conductors", "design": {"substrate": "HfTe5", "film": "Ac", "fit": 1}, "method": "One abrupt interface between two stoichiometric slabs in vacuum, at 0 K, with the film strained to the substrate. Indices are on the axes of each space group's standard setting. Each crystal was relaxed beforehand in r²SCAN+rVV10 in VASP. The learned potential PET-MAD ranked its faces and endings, and with D3 chose the arrangement, and but for magnetic metals and some other magnets set the film's thinning and inner displacements and each slab's far face, which DFT holds as they are. r²SCAN+rVV10 in our DFT code (PAW, 480 eV, dipole correction) relaxed up to 6 Å on each side of the interface, and the same atoms of each slab alone, for up to three pairs of endings. The values are those of the pair with the highest work of separation less the cost of its two cuts, which is the potential's less what the bare slabs gain in DFT.", "check_against_measurements": {"summary": "The works were compared with published values for 30 pairs. The 6 pairs of solid elements, whose values rest on estimated surface energies, were 0.27 J/m² off (root mean square), but the 24 of a metal on a carbide, nitride or boride, mostly measured as liquid drops and then raised by 28% (the median by which the solid metals' calculated surface energies exceed their liquids' measured surface tensions), were 1.3 J/m² too high on average, and their differences hardly beat predicting none (1.15 against 1.26 J/m²). The work functions of 41 faces, nearly all of elements, were 0.31 eV off, and 0.11 eV too low on average. Works between other compounds, and the distance, are unchecked. About a fifth of the library was added after this comparison: most of its magnets, ordered alloys and semimetals, every crystal of over 24 atoms, and those with Pr, Nd or a noble gas.", "properties": {"work of separation": {"bar": "missed, with an error in a change of 1.18 J/m², against a bar of 0.45 and 1.44 for predicting no change", "least_change_taken_as_resolved": "1.45 J/m²"}, "contact potential": {"bar": "missed, with an error in a change of 0.41 eV, against a bar of 0.30 and 0.82 for predicting no change", "least_change_taken_as_resolved": "0.45 eV"}}}, "warnings": ["Nothing tests how far the two crystals would react in time, or whether this interface could be grown. Other faces, endings or oxygen contents can give very different values."], "caution": "Some of these results are doubtful; see the notes after them.", "substrate": {"formula": "HfTe5", "space_group": "Cmcm", "lattice_lengths_A": [3.994, 14.745, 13.71], "face": "(010)", "cells_in_the_ending": 1, "outer_planes_before_relaxing": "Te₂, HfTe at 1.5 Å, Te₂ at 2.1 Å", "on_the_relaxed_bare_face": "each element's outermost atom lies at a depth of 0.0 Å for Te and 1.7 Å for Hf", "bare_work_function_eV": 4.5}, "film": {"formula": "Ac", "space_group": "Fm-3m", "lattice_lengths_A": [5.657, 5.657, 5.657], "face": "(111)", "cells_in_the_ending": 1, "outer_planes_before_relaxing": "Ac, Ac at 3.3 Å", "note": "The lattice lengths are the unstrained crystal's, and the bare levels the strained film's.", "bare_work_function_eV": 3.14}, "fit": "4 cells of Ac(111) on 1 of HfTe₅(010), with [10-1] along [100], in 54.8 Å² and 40 atoms; the film is strained by −0.1% and −1.1% in the plane and +0.3% along its normal", "values": {"work_of_separation_J_per_m2": 1.65, "shortest_distance_across_A": 3.17, "contact_potential_eV": -1.36}, "standard_errors": {"contact_potential_eV": 0.11}, "definitions": {"work_of_separation_J_per_m2": "The energy to part the interface into two relaxed slabs, with the film still strained.", "shortest_distance_across_A": "The shortest distance between an atom of the substrate and one of the film.", "contact_potential_eV": "The film's work function less the substrate's, on the bare faces that join.", "standard_errors": "Rough allowances for tied endings, a field in a slab, charge in r²SCAN's bands or a semimetal's gap on the k-mesh. They aren't statistical, and leave out the method's own error."}, "search": ["the learned potential PET-MAD, with D3's dispersion, relaxed 32 placings, and has a work of separation of 2.02 J/m² for this one", "HfTe₅ ends, before relaxing and in one cell of its face, in Te₂, HfTe at 1.5 Å, Te₂ at 2.1 Å"], "other_endings": [], "bonding": "shortest distance across 3.17 Å (Ac–Te, the film's atom first); contacts within 1.17 times their covalent radii and 0.7 Å of both atoms' shortest: Ac–Te 29.2 per nm² at 3.17–3.47 Å, Ac–Hf 1.8 per nm² at 3.88 Å", "structure": {"cell_A": [[3.994, 0.0, 0.0], [0.0, 13.71, 0.0], [0.0, 0.0, 38.4]], "symbols": "Te Te Te Hf Te Te Te Te Hf Te Te Te Te Te Te Hf Te Te Te Te Hf Te Te Te Ac Ac Ac Ac Ac Ac Ac Ac Ac Ac Ac Ac Ac Ac Ac Ac", "substrate_atoms": 24, "positions_from_the_learned_potential_A": [[1.99, 2.04, 7.58], [1.99, 4.8, 7.57], [3.99, 10.29, 8.9], [3.99, 3.43, 9.26], [1.99, 7.73, 9.6], [1.99, 12.84, 9.6], [3.99, 5.97, 10.8], [3.99, 0.89, 10.8], [2.0, 10.28, 11.11], [1.99, 3.44, 11.45], [0.0, 11.66, 12.79], [0.0, 8.9, 12.79], [3.99, 2.05, 14.9], [3.99, 4.81, 14.9], [1.98, 10.25, 16.24], [2.0, 3.43, 16.54], [3.98, 7.97, 16.77], [3.98, 12.56, 16.73], [1.99, 5.95, 17.92], [2.0, 0.89, 17.88], [3.98, 10.26, 18.46], [3.99, 3.4, 18.89], [1.99, 11.86, 19.99], [1.98, 8.69, 20.21], [2.03, 0.96, 30.83], [0.03, 13.54, 27.74], [1.81, 12.07, 24.75], [0.02, 0.53, 20.66], [0.04, 11.24, 30.83], [2.03, 10.11, 27.74], [2.03, 8.04, 24.38], [3.97, 10.43, 22.21], [2.03, 7.82, 30.83], [0.03, 6.68, 27.74], [0.03, 4.91, 24.66], [3.98, 6.25, 20.67], [0.04, 4.39, 30.83], [2.03, 3.25, 27.74], [3.74, 1.4, 24.45], [1.97, 3.41, 21.77]], "relaxed_positions_A": [[1.99, 2.04, 7.58], [1.99, 4.8, 7.57], [3.99, 10.29, 8.9], [3.99, 3.43, 9.26], [1.99, 7.73, 9.6], [1.99, 12.84, 9.6], [3.99, 5.97, 10.8], [3.99, 0.89, 10.8], [2.0, 10.28, 11.11], [1.99, 3.44, 11.45], [0.0, 11.66, 12.79], [0.0, 8.9, 12.79], [3.99, 2.05, 14.9], [3.99, 4.81, 14.9], [2.0, 10.24, 16.14], [2.0, 3.42, 16.56], [3.99, 7.9, 16.71], [4.0, 12.58, 16.67], [2.0, 5.91, 18.03], [2.0, 0.9, 17.96], [3.99, 10.25, 18.33], [3.99, 3.4, 18.91], [1.99, 11.83, 19.95], [1.99, 8.69, 20.04], [2.03, 1.04, 31.16], [0.03, 13.62, 28.06], [1.94, 12.08, 24.87], [-0.0, 0.49, 20.63], [0.03, 11.32, 31.16], [2.03, 10.19, 28.06], [2.03, 8.13, 24.68], [3.99, 10.31, 22.21], [2.03, 7.9, 31.16], [0.03, 6.76, 28.06], [0.07, 5.05, 24.67], [3.99, 6.3, 20.72], [0.03, 4.47, 31.16], [2.03, 3.33, 28.06], [3.95, 1.43, 24.59], [2.0, 3.4, 21.75]], "largest_force_eV_per_A": 0.066}, "notes_on_the_results": {"warnings": ["HfTe₅ has few states at its Fermi level, which its faces, strain or doping can therefore move, and it's calculated without spin–orbit coupling. On this k-mesh its slab shows a gap of 0.21 eV, within which that level is unsure, and the standard errors allow half of it.", "The joined cell has rearranged, moving an atom of Ac in Ac by 2.7 Å, and another search could end elsewhere.", "In the joined cell, through much of the slab of Ac, some distances between neighbours have changed by about 0.3 Å beyond any strain, so it may no longer have the structure that is named."]}, "run_times": ["structure search with the learned potential PET-MAD and D3 (40 atoms): 95 s on 16 vCPUs (AMD EPYC).", "r²SCAN+rVV10 relaxation of a slab in our DFT code, 2 runs (16 to 40 atoms): 95 to 1,092 s each on 16 vCPUs (Intel Xeon).", "r²SCAN+rVV10 single point of a slab in our DFT code, 2 runs (16 to 40 atoms): 90 to 705 s each on 16 vCPUs (AMD EPYC).", "r²SCAN+rVV10 relaxation of a slab in our DFT code (24 atoms): 43 s on 16 vCPUs (Intel Xeon).", "r²SCAN+rVV10 single point of a slab in our DFT code (24 atoms): 83 s on 16 vCPUs (Intel Xeon)."]}